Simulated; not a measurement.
{"material": "amorphous HfO₂", "defect": "interstitial Al", "method": "These results are calculated by density functional theory, in the hybrid HSE06 unless a key names another functional. The film is modelled by 6 periodic cells, with no surface, which were chosen from 12 for a low energy and a wide gap. First the learned potential PET-MAD-S 1.6 quenched them from the melt at about 70 K/ps, with springs to keep hot anions from pairing. r²SCAN then aged each by keeping whichever of over 100 local disturbances lowered it, and r²SCAN+rVV10 relaxed it to zero stress. Plain r²SCAN then relaxed its atoms once more. Each site is a random hollow of a cell. The film only relaxes about the defect, and isn't melted or annealed with it, so an impurity that was there during growth may be bonded otherwise. The search can move the defect by a bond or more, and to another place at each charge. Our plane-wave PAW DFT code relaxed each charge at fixed volume and spin, first in r²SCAN (500 eV) from distorted starts and from the neighbouring charges' structures, and then in HSE06 (450 eV) from the best of those, at Γ. Spin–orbit coupling and zero-point motion are left out. Charged cells have Kumagai and Oba's correction, and vertical levels that of Gake et al., both in our own code, with the film's dielectric constants from perturbation theory in r²SCAN, at Γ in one to three of its cells.", "known_error": "In our tests, mostly on vacancies, H and main-group guests in oxides and nitrides, a site's thermodynamic level in HSE06 moved by 0.05 eV in VASP at the same structures (root mean square), by 0.2 in a cell four times as large, and by 0.2 with 60% more starts, which moved a mean of six sites by 0.1. Most hardly moved, and a few by 1 eV or more. Those starts moved HSE06's vertical levels by 0.4 eV, and formation energies in both HSE06 and r²SCAN by 0.2, apart from two sites in Si₃N₄. Where we compared them, HSE06's gaps of such cells lay from about 1.5 eV under measured ones (SiO₂ and AlN) to about 1 over (Nb₂O₅), so whether a level near an edge is in a real film's gap isn't settled.", "check_against_measurements": "In HSE06, eleven vertical levels in amorphous oxides were 0.9 eV from measured absorption, photoemission and detrapping energies (root mean square), which misses our bar of 0.6, though an absorption also has the attraction that these leave out. The error in a change was 1.2 eV, against 2.1 for predicting none. HSE06's thermodynamic levels in two silicate glasses failed against redox potentials in melts: under 80% of pairs were in order, and changes were worse than predicting none. A melt compensates each charge and these cells don't, and the errors follow the defect's charge, by about 1 eV for each unit.", "definitions": "A level is the Fermi level at which two relaxed charges are equal in energy, whatever barrier lies between them. A vertical level keeps the atoms of its first charge, and has no attraction between electron and hole. Each method's edges are its own highest filled and lowest empty levels of the same cell with nothing added. They can be tail states, and they and the film's own traps can lie on the miscoordinated atoms that a fast quench leaves. U is the level at which a charge gains an electron less that at which it loses one. It is given only at sites where every carrier is on or beside the defect, and the spin on the Al changes in both steps with no bond between anions made or broken, so its mean needn't be the difference of the mean levels. A carrier counts as spread if under about half of it lies in a sphere of 15 atoms' volume. So small a cell can't hold a shallow, hydrogen-like state. A state with no unpaired electron is spin-restricted. Each method has its own state of each charge, which is the lowest that it found, except that one with a spread carrier has to be 0.7 eV lower to count, and one with a carrier trapped elsewhere 0.5 eV. Charges that weren't tried can be lower, as the film itself can trap further carriers. A bond is any contact within 0.45 Å of the covalent radii's sum that no third atom bridges at over 80°. Formation energies have the Fermi level at the method's own valence edge, and exchange atoms with fcc Al. They leave out what the glass itself gained, where undoing the defect shows a gain. If the Al held all the change, its formal valence would be the charge. An atom's spin or share is that in its Voronoi cell.", "charges_tried": ["+3", "+2", "+1"], "site": "6 of 6", "place_angstrom": [3.08, 4.83, 8.32], "the_host_cells_atoms_by_number_of_bonds_in_r2scan": {"Hf": {"5": 1, "6": 12, "7": 19, "8": 4}, "O": {"2": 3, "3": 42, "4": 25, "5": 2}}, "structure_before_relaxing_made_from_the_r2scan_host": {"lattice_angstrom": [[11.318, 0.218, -0.187], [0.216, 10.967, -0.018], [-0.187, -0.018, 10.689]], "positions_angstrom": {"Hf1": [10.1, 7.27, 6.88], "Hf2": [10.08, 7.34, -0.16], "Hf3": [4.22, 4.71, 1.27], "Hf4": [3.18, 8.56, 7.41], "Hf5": [4.3, 5.72, 5.97], "Hf6": [0.74, 1.91, 9.26], "Hf7": [3.31, 7.65, 10.53], "Hf8": [9.92, 6.94, 3.65], "Hf9": [4.31, 1.42, 3.61], "Hf10": [8.03, 4.73, 6.18], "Hf11": [7.99, 10.23, 10.1], "Hf12": [1.18, 5.61, 9.34], "Hf13": [7.8, 1.91, 4.42], "Hf14": [5.63, 3.45, 8.88], "Hf15": [8.94, 9.8, 5.06], "Hf16": [10.22, 3.78, 3.94], "Hf17": [-0.33, 9.79, 8.67], "Hf18": [8.78, 4.35, 9.51], "Hf19": [6.71, 10.39, 2.45], "Hf20": [6.57, 7.14, 8.35], "Hf21": [2.04, 3.28, 3.38], "Hf22": [1.45, 6.5, 2.17], "Hf23": [1.15, 5.49, 5.66], "Hf24": [7.9, 4.55, 2.11], "Hf25": [3.75, 8.6, 3.21], "Hf26": [6.62, 7.55, 4.53], "Hf27": [10.22, 2.08, 1.03], "Hf28": [1.9, 0.21, 1.03], "Hf29": [3.78, 1.9, 6.77], "Hf30": [4.54, -0.04, 9.56], "Hf31": [0.54, 1.5, 5.99], "Hf32": [6.94, 7.34, 1.05], "Hf33": [6.18, 10.42, 6.59], "Hf34": [1.08, 9.06, 5.13], "Hf35": [10.05, 9.96, 1.89], "Hf36": [8.76, 1.84, 7.6], "O37": [9.69, 5.17, 2.56], "O38": [3.11, 9.21, 5.15], "O39": [9.78, 5.43, 5.28], "O40": [1.72, 8.12, 3.36], "O41": [7.88, 0.41, 6.14], "O42": [3.01, 9.28, 1.21], "O43": [3.91, 9.16, 9.28], "O44": [-0.02, 0.03, 1.91], "O45": [1.46, 3.71, 9.03], "O46": [4.67, 6.93, 7.61], "O47": [5.22, 1.12, 5.49], "O48": [6.82, 5.11, 8.75], "O49": [8.09, 9.11, 1.48], "O50": [5.84, 8.35, 2.53], "O51": [0.67, 3.43, 5.29], "O52": [7.43, 2.56, 8.99], "O53": [6.85, 9.63, 4.55], "O54": [2.89, 4.73, 4.82], "O55": [10.83, 1.2, 7.48], "O56": [6.56, 8.44, 6.69], "O57": [8.64, 3.49, 0.59], "O58": [6.64, 10.46, 8.54], "O59": [4.18, 3.32, 2.84], "O60": [8.41, 6.46, 7.53], "O61": [6.31, 1.42, 3.07], "O62": [10.65, 7.96, 8.67], "O63": [4.65, 7.15, 4.48], "O64": [10.56, 7.67, 1.81], "O65": [8.84, 0.55, 0.82], "O66": [4.28, 10.51, 7.26], "O67": [7.81, 4.04, 4.18], "O68": [8.43, 6.07, 0.42], "O69": [6.09, 5.48, 1.71], "O70": [6.28, 10.68, 0.41], "O71": [13.85, 1.58, 2.38], "O72": [8.97, 2.56, 2.78], "O73": [8.68, 7.77, 5.19], "O74": [9.27, 3.87, 7.57], "O75": [4.69, 10.48, 3.01], "O76": [0.48, 5.53, 3.71], "O77": [0.31, 5.68, 7.47], "O78": [3.1, 5.57, 10.33], "O79": [8.67, 10.98, 3.39], "O80": [-0.68, 5.29, -0.74], "O81": [1.95, 1.55, 7.47], "O82": [4.43, 3.86, 7.11], "O83": [10.03, 2.55, 9.59], "O84": [2.17, 4.61, 1.87], "O85": [4.95, 3.51, 10.67], "O86": [4.87, 1.65, 8.45], "O87": [10.4, 9.15, 3.78], "O88": [9.76, 2.22, 5.3], "O89": [2.78, 1.97, 4.98], "O90": [3.51, 6.84, 1.9], "O91": [2.57, 6.8, 6.28], "O92": [0.65, 10.94, 4.84], "O93": [10.21, 9.42, -0.15], "O94": [1.0, 6.91, 0.3], "O95": [5.38, 7.29, 10.3], "O96": [8.98, 0.03, 8.69], "O97": [7.32, 2.83, 6.29], "O98": [11.37, 7.46, 5.24], "O99": [12.01, 2.19, 11.05], "O100": [2.2, 7.41, 8.86], "O101": [10.13, 9.39, 6.61], "O102": [0.15, 2.76, 2.81], "O103": [7.8, 8.15, 9.74], "O104": [3.03, 0.9, 10.38], "O105": [7.86, 6.76, 3.06], "O106": [1.33, 9.34, 7.2], "O107": [0.72, -0.22, 9.83], "O108": [6.39, 5.84, 5.77], "Al109": [3.08, 4.83, 8.32]}}, "gap_in_hse06_ev": 5.61, "gap_in_r2scan_ev": 4.49, "levels": [{"charges": "+3/+2", "above_valence_edge_in_hse06_ev": 4.74, "below_conduction_edge_in_hse06_ev": 0.87, "above_valence_edge_in_r2scan_ev": 3.86}, {"charges": "+2/+1", "above_valence_edge_in_hse06_ev": 4.14, "below_conduction_edge_in_hse06_ev": 1.47, "above_valence_edge_in_r2scan_ev": 3.39}, {"charges": "+3/+1", "above_valence_edge_in_hse06_ev": 4.44, "below_conduction_edge_in_hse06_ev": 1.17, "above_valence_edge_in_r2scan_ev": 3.63}], "vertical_levels": [{"from_charge": "+1", "to_charge": "+2", "above_valence_edge_in_hse06_ev": 1.78, "below_conduction_edge_in_hse06_ev": 3.83}], "u_by_charge_in_hse06_ev": {"+2": -0.6}, "states_in_hse06": [{"charge": "+3", "unpaired_electrons": 0, "lowest_of_the_charges_tried_at_fermi_levels": "below 4.44 eV", "formation_energy_in_r2scan_ev": -9.33, "correction_included_in_hse06_ev": 1.25, "bonds_of_the_added_Al": "O at 1.74, O at 1.75, O at 1.78, O at 1.79 Å", "other_minima": [{"uncorrected_energy_over_this_in_hse06_ev": 0.21, "unpaired_electrons": 0}], "unpaired_electrons_tried_in_either_method": [0], "starts": {"HSE06": 2, "r²SCAN": 11}, "largest_force_ev_per_angstrom": 0.037, "relaxed_positions_of_atoms_that_moved_over_0.15_angstrom": {"Hf2": [9.83, 7.53, -0.33], "Hf3": [4.42, 4.62, 1.5], "Hf4": [3.45, 8.77, 7.08], "Hf5": [4.34, 5.72, 5.8], "Hf11": [7.97, 10.39, 9.93], "Hf12": [0.92, 5.66, 9.26], "Hf13": [7.85, 1.79, 4.51], "Hf14": [6.08, 2.96, 9.85], "Hf17": [-0.2, 9.75, 8.6], "Hf18": [9.02, 4.35, 9.48], "Hf20": [6.75, 6.71, 8.92], "Hf24": [7.63, 3.99, 2.16], "Hf26": [6.53, 7.67, 4.64], "Hf29": [3.77, 2.04, 6.92], "Hf32": [6.92, 7.29, 1.38], "Hf36": [8.83, 1.71, 7.62], "O37": [9.26, 5.17, 2.58], "O39": [9.62, 5.47, 5.26], "O40": [1.75, 7.96, 3.39], "O43": [3.76, 9.07, 9.15], "O45": [1.46, 3.83, 9.25], "O46": [5.08, 6.26, 7.85], "O47": [5.21, 1.25, 5.61], "O48": [6.94, 4.56, 8.98], "O49": [8.04, 9.12, 1.21], "O52": [7.55, 1.79, 9.18], "O54": [2.89, 4.86, 4.66], "O56": [5.49, 8.57, 6.45], "O58": [6.51, 10.45, 8.44], "O59": [4.19, 3.33, 3.02], "O60": [8.47, 6.18, 7.77], "O62": [10.79, 7.85, 8.62], "O63": [4.59, 7.13, 4.34], "O64": [10.57, 7.54, 1.65], "O66": [4.18, 10.79, 7.3], "O67": [7.74, 3.85, 4.26], "O68": [8.15, 6.27, 0.0], "O69": [6.18, 5.54, 2.12], "O70": [6.23, 10.86, 0.34], "O73": [8.48, 7.87, 5.58], "O76": [0.39, 5.43, 3.59], "O78": [4.41, 4.38, 10.15], "O80": [-0.67, 5.41, -0.45], "O81": [1.93, 1.73, 7.52], "O82": [3.87, 4.09, 7.17], "O84": [2.31, 4.6, 1.79], "O85": [5.84, 3.17, 11.81], "O86": [4.81, 1.89, 8.71], "O90": [3.61, 6.75, 1.75], "O91": [2.75, 6.82, 6.38], "O94": [1.45, 7.09, 0.19], "O95": [5.41, 7.28, 10.49], "O96": [9.08, -0.18, 8.49], "O97": [7.37, 2.7, 6.4], "O100": [2.83, 6.37, 9.12], "O101": [10.39, 9.33, 6.45], "O103": [7.96, 8.35, 9.31], "O105": [7.95, 7.31, 3.2], "O106": [1.49, 9.22, 7.23], "Al109": [3.96, 5.11, 8.64]}}, {"charge": "+2", "unpaired_electrons": 1, "carriers": "on or beside the defect", "formation_energy_in_r2scan_ev": -5.47, "correction_included_in_hse06_ev": 0.63, "bonds_of_the_added_Al": "O at 1.78, O at 1.81, O at 1.82, O at 1.87 Å", "atoms_with_most_spin": [{"atom": "Al109", "spin": 0.18}, {"atom": "Hf23", "spin": 0.14, "from_the_added_atom_angstrom": 4.0, "bonds": "O at 2.01, O at 2.06, O at 2.08, O at 2.09, O at 2.09, O at 2.19, O at 2.83 Å"}, {"atom": "Hf5", "spin": 0.11, "from_the_added_atom_angstrom": 3.4, "bonds": "O at 2.04, O at 2.06, O at 2.08, O at 2.09, O at 2.11, O at 2.42 Å"}, {"atom": "Hf12", "spin": 0.11, "from_the_added_atom_angstrom": 2.8, "bonds": "O at 2.01, O at 2.08, O at 2.10, O at 2.12, O at 2.17, O at 2.20, O at 2.48 Å"}], "other_minima": [{"uncorrected_energy_over_this_in_hse06_ev": 0.1, "unpaired_electrons": 1}], "unpaired_electrons_tried_in_either_method": [1], "starts": {"HSE06": 2, "r²SCAN": 23}, "largest_force_ev_per_angstrom": 0.022, "relaxed_positions_of_atoms_that_moved_over_0.15_angstrom": {"Hf5": [4.18, 5.82, 5.97], "Hf12": [1.02, 5.85, 9.22], "Hf14": [5.97, 3.27, 8.56], "Hf29": [3.76, 1.71, 6.72], "O38": [3.09, 9.38, 4.99], "O45": [1.62, 3.78, 9.09], "O52": [7.58, 2.39, 9.18], "O59": [4.2, 3.33, 2.67], "O67": [7.69, 3.96, 4.3], "O69": [6.08, 5.34, 1.58], "O77": [0.16, 5.65, 7.42], "O78": [3.02, 5.63, 10.11], "O82": [4.21, 3.82, 7.34], "O85": [4.58, 3.73, 10.07], "O88": [9.66, 2.28, 5.44], "O91": [2.49, 7.05, 6.11], "O97": [7.08, 2.93, 6.65], "O100": [2.11, 7.6, 8.82], "Al109": [3.31, 4.3, 8.9]}}, {"charge": "+1", "unpaired_electrons": 0, "carriers": "on or beside the defect", "lowest_of_the_charges_tried_at_fermi_levels": "above 4.44 eV", "formation_energy_in_r2scan_ev": -2.08, "correction_included_in_hse06_ev": 0.27, "bonds_of_the_added_Al": "O at 1.81, O at 1.81, O at 1.91, Hf at 2.81 Å", "unpaired_electrons_tried_in_either_method": [0, 2], "starts": {"HSE06": 2, "r²SCAN": 34}, "largest_force_ev_per_angstrom": 0.039, "relaxed_positions_of_atoms_that_moved_over_0.15_angstrom": {"Hf3": [4.35, 4.69, 1.39], "Hf12": [1.03, 5.83, 9.31], "Hf14": [6.0, 3.18, 9.69], "Hf18": [8.91, 4.32, 9.35], "Hf20": [6.52, 6.99, 8.43], "Hf24": [7.76, 4.39, 1.98], "Hf36": [8.85, 1.74, 7.5], "O37": [9.52, 5.18, 2.58], "O45": [1.65, 3.82, 9.09], "O48": [6.78, 4.9, 8.95], "O52": [7.66, 2.35, 8.99], "O57": [8.8, 3.54, 0.48], "O60": [8.4, 6.26, 7.65], "O66": [4.29, 10.64, 7.34], "O69": [6.05, 5.66, 1.96], "O74": [9.31, 3.78, 7.45], "O78": [3.05, 5.62, 10.19], "O82": [3.88, 4.02, 7.32], "O83": [10.2, 2.6, 9.52], "O85": [5.9, 3.42, 11.61], "O86": [4.88, 1.85, 8.63], "O105": [7.86, 7.04, 3.12], "Al109": [3.42, 4.17, 9.17]}}]}